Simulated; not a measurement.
{"series": "Pairs of an interstitial H with a defect on a site of Cd in zinc-blende CdTe, at the charge 0", "what_changes": "the partner", "about": "These values are gathered from the members' own records, and the series may have further members that aren't given here. A pair of members is compared in the methods that have both. The methods disagree on it if two put it in opposite orders, each by more than any stated margin, and it's otherwise too close to tell if one is within that margin. Signs are counted likewise. A percentage is null where the mean size is within the margin. Agreement between methods doesn't show that they're right.", "quantities": [{"quantity": "the relaxation volume, in Å³", "methods_and_checks": ["Plane-wave PAW DFT, from supercells' stresses, with each method on its own lattice. Against measurements, and as a share of their mean size, HSE06 missed the volumes of 12 dopants in Si, Ge, GaAs and diamond by 20% on average, the pressure shifts of 16 levels in Si, Ge, GaAs and InP by 19%, and the traceless dipoles of 6 defects in Si and diamond by 26%, with every clear sign right. Most of those levels' shifts are largely the band's own. No other host was checked, and so no oxide or nitride."], "members": [{"member": "Ag on a site of Cd", "HSE06": 10.3, "DD-r²SCAN": 9.1, "r²SCAN": 8.2}, {"member": "In on a site of Cd", "HSE06": 3.2, "DD-r²SCAN": 3.1, "r²SCAN": 2.9}, {"member": "Na on a site of Cd", "HSE06": 11.5, "DD-r²SCAN": 8.6, "r²SCAN": 7.6}], "agreement": {"margin": 0.7, "all methods": {"on_each_member's_sign": {"agree": 3, "disagree": 0}, "on_each_pair's_order": {"agree": 2, "disagree": 0, "too_close_to_tell": 1}}, "DD-r²SCAN against HSE06": {"on_each_member's_sign": {"agree": 3, "disagree": 0}, "on_each_pair's_order": {"agree": 2, "disagree": 0, "too_close_to_tell": 1}, "mean_difference": -1.4, "mean_absolute_difference_as_percent_of_the_mean_size": 16.8, "mean_absolute_difference_in_changes_between_members_as_percent_of_their_mean_size": 33.7}, "r²SCAN against HSE06": {"on_each_member's_sign": {"agree": 3, "disagree": 0}, "on_each_pair's_order": {"agree": 2, "disagree": 0, "too_close_to_tell": 1}, "mean_difference": -2.1, "mean_absolute_difference_as_percent_of_the_mean_size": 25.2, "mean_absolute_difference_in_changes_between_members_as_percent_of_their_mean_size": 43.4}}}]}